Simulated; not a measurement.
{"formula": "SrLaAsSe", "space_group": "R3m", "property": "phonon spectrum", "method": {"name": "harmonic phonons by finite displacements in r²SCAN+rVV10", "program": "The DFT code for the forces and phonopy 4.13 for the interpolation, with our own scripts for the force constants and sums", "known_error": "In our tests of r²SCAN on insulators without moments, the highest optical frequency at Γ, without any longitudinal shift, was typically 1.3% from the measured one (91 crystals) and the entropy at 298 K 1.2% (62), with nine in ten within about 6 and 4%, but one soft polar mode was 30% too low."}, "notes": ["The force constants are from frozen waves at 8 distinct wavevectors, on a superlattice that is at least 17 Å across.", "The LO–TO splitting is from Born charges and ε∞ found by perturbation theory with r²SCAN.", "The optical frequencies at Γ are without the shift of the longitudinal modes.", "The sums over the modes are given whether or not the crystal survives to each temperature, and leave out anharmonicity and thermal expansion.", "An instability between the calculated wavevectors could be missed, as could a weak one to a uniform strain.", "The Debye temperature is that of a Debye spectrum with the same mean frequency, and can lie far from the usual one, which rests on the sound waves.", "The dispersion's lines are in the reciprocal axes of the conventional cell, and run from Γ up to the wave that doubles the primitive cell. A point with * is interpolated, which is least sure for the lowest branches, and can make a real mode imaginary. At ζ = 0 the longitudinal modes have their shift for that direction.", "Wavevectors q are in the reciprocal axes of the conventional cell.", "The remaining notes are on the crystal's structure and ground state.", "The gap in r²SCAN+rVV10 is typically 20 to 30% too narrow, by our tests."], "values": {"has_imaginary_modes": false, "highest_frequency_cm-1": 210, "optical_frequencies_at_gamma_cm-1": [96, 96, 119, 119, 135, 144, 144, 162, 171], "highest_longitudinal_frequency_at_gamma_cm-1": 210, "frequencies_at_zone_boundary_cm-1": {"q = (0, 0, 3/2)": [53, 53, 74, 74, 80, 106, 123, 123, 147, 147, 189, 204], "q = (0, 1/2, 1)": [72, 74, 96, 99, 113, 121, 124, 137, 147, 150, 170, 174], "q = (1/2, 0, 1/2)": [81, 89, 90, 109, 116, 122, 122, 135, 147, 147, 161, 176]}, "dispersion_cm-1": {"(ζ, 0, 0)": {"ζ = 0": [0, 0, 0, 96, 98, 119, 125, 135, 145, 162, 171, 210], "ζ = 3/8*": [74, 82, 91, 104, 113, 121, 122, 131, 147, 148, 159, 189], "ζ = 3/4": [51, 53, 79, 95, 111, 122, 131, 140, 144, 147, 171, 181], "ζ = 9/8*": [43, 53, 72, 78, 90, 122, 123, 127, 147, 149, 181, 200], "ζ = 3/2": [72, 74, 96, 99, 113, 121, 124, 137, 147, 150, 170, 174]}, "(ζ, ζ, 0)": {"ζ = 0": [0, 0, 0, 96, 98, 119, 125, 135, 145, 162, 171, 210], "ζ = 1/6*": [56, 72, 96, 98, 101, 123, 127, 132, 146, 150, 162, 195], "ζ = 1/4": [77, 90, 96, 103, 119, 123, 131, 132, 145, 154, 157, 177], "ζ = 1/3*": [89, 94, 99, 105, 121, 126, 130, 131, 141, 154, 158, 171], "ζ = 1/2": [72, 74, 96, 99, 113, 121, 124, 137, 147, 150, 170, 174]}, "(0, 0, ζ)": {"ζ = 0": [0, 0, 0, 96, 96, 119, 119, 145, 145, 158, 166, 206], "ζ = 3/8*": [16, 16, 24, 94, 94, 120, 120, 145, 145, 148, 174, 206], "ζ = 3/4*": [32, 32, 47, 87, 87, 121, 121, 132, 146, 146, 183, 205], "ζ = 9/8*": [46, 46, 68, 79, 79, 116, 122, 122, 147, 147, 188, 204], "ζ = 3/2": [53, 53, 74, 74, 80, 106, 123, 123, 147, 147, 189, 204]}}, "density_of_states": {"bin_width_cm-1": 20, "percent_of_modes": [0, 1, 4, 9, 17, 11, 25, 20, 8, 4, 1]}, "mean_frequency_cm-1": 122, "mean_frequency_by_element_cm-1": {"Sr": 116, "La": 109, "As": 142, "Se": 120}, "debye_temperature_of_the_mean_frequency_K": 234, "widest_gap_cm-1": 0, "zero_point_energy_meV_per_atom": 22.7, "vibrational_free_energy_meV_per_atom": {"50 K": 22, "100 K": 17, "200 K": -8, "298 K": -44, "600 K": -198, "1000 K": -463}, "vibrational_entropy_J_per_K_mol_atoms": {"50 K": 4.9, "100 K": 15.4, "200 K": 30.4, "298 K": 39.9, "600 K": 57.0, "1000 K": 69.7}, "isochoric_heat_capacity_J_per_K_mol_atoms": {"50 K": 10.4, "100 K": 19.2, "200 K": 23.3, "298 K": 24.2, "600 K": 24.8, "1000 K": 24.9}, "isochoric_specific_heat_at_298_K_J_per_g_K": 0.254, "mean_on_site_force_constant_N_per_m": {"Sr": 74, "La": 110, "As": 95, "Se": 70}, "rms_displacement_along_one_axis_at_298_K_Å": {"Sr": 0.093, "La": 0.084, "As": 0.088, "Se": 0.093}, "rms_displacement_along_one_axis_at_0_K_Å": {"Sr": 0.043, "La": 0.036, "As": 0.042, "Se": 0.044}, "rms_displacement_by_axis_at_298_K_Å": {"Sr": {"c": 0.091, "perpendicular to c": 0.095}, "La": {"c": 0.087, "perpendicular to c": 0.083}, "As": {"c": 0.091, "perpendicular to c": 0.086}, "Se": {"c": 0.091, "perpendicular to c": 0.094}}}, "structure": {"cell": {"a": 4.402, "c": 21.583}, "sites": [["Sr", "3a", 0, 0, 0], ["La", "3a", 0, 0, 0.4933], ["As", "3a", 0, 0, 0.753], ["Se", "3a", 0, 0, 0.2456]], "relaxed_in": "r²SCAN+rVV10", "starting_structure": "a calculated one from the Alexandria database"}, "ground_state": {"method": "r²SCAN+rVV10", "program": "dft", "energy_above_hull_meV_per_atom": 65, "magnetic_order": "none"}, "notes_on_the_results": {"notes": ["The zone's boundary is listed only where a wave doubles the cell. The softest mode there has 65% of its kinetic energy on La and 23% on As, and moves the atoms mostly perpendicular to c. La moves furthest.", "The spectrum has no gap wider than 6 cm⁻¹."]}, "run_times": {"this_property": ["r²SCAN+rVV10 single point, 9 runs (4 atoms, 256 k-points): 13 to 32 s each on 4 vCPUs (AMD EPYC), summing to 3.6 min.", "r²SCAN+rVV10 single point, 48 runs: from 13 s (8 atoms, 128 k-points) to 28 s (16 atoms, 64 k-points) on 16 vCPUs (AMD EPYC), summing to 16 min.", "r²SCAN DFPT permittivity and Born charges with their ground state (4 atoms, 196 k-points, further k-points of its own for the field's response): 71 s on 4 vCPUs (AMD EPYC).", "phonopy, phonon spectrum and thermal properties from given force constants (4 atoms): 2 s on 4 vCPUs (AMD EPYC).", "phonopy, phonon density of states from given force constants (4 atoms): 2 s on 4 vCPUs (AMD EPYC).", "phonopy, phonon dispersion from given force constants (4 atoms): 2 s on 4 vCPUs (AMD EPYC).", "Together these used 4.5 vCPU-hours."]}}